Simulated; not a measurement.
{"formula": "Bi(NO3)3", "space_group": "P2_1/c", "property": "spin–orbit splittings at the band edges", "method": {"name": "r²SCAN with spin–orbit coupling", "program": "dft", "known_error": "In our tests on 11 semiconductors with no atom heavier than tellurium, r²SCAN's split-off energies were typically 5% under the measured ones (in Carrier and Wei, arXiv:cond-mat/0403409), while its gaps are usually too narrow, and its spin splittings have had only one test against measurement (Sakano et al., arXiv:1205.3005)."}, "notes": ["The bands, and so the gap, were made self-consistent with spin–orbit coupling, with no atom moved.", "The crystal has an inversion, which with time reversal keeps every level twofold, so no band's spins are split.", "Coordinates of k are in the reciprocal axes of the conventional cell.", "The remaining notes are on the crystal's structure and ground state.", "Without spin–orbit coupling, a wide gap in r²SCAN+rVV10 of an oxide of Bi is typically within about 10% of the measured edge of absorption.", "With spin–orbit coupling a gap in r²SCAN+rVV10 is usually too narrow, so it needn't be nearer the real one than the gap without."], "caution": "The crystal's structure or ground state is in some doubt; see the notes after the results.", "structure": {"cell": {"a": 10.906, "b": 6.281, "c": 9.77, "beta": 93.16}, "sites": [["Bi", "4e", 0.2335, 0.1536, 0.2166], ["N", "4e", -0.0018, 0.1324, 0.6581], ["N", "4e", 0.2924, 0.7149, 0.2021], ["N", "4e", 0.3843, 0.2092, 0.9744], ["O", "4e", 0.0399, 0.262, 0.5753], ["O", "4e", 0.0598, 0.0879, 0.7667], ["O", "4e", 0.1046, 0.5497, 0.8688], ["O", "4e", 0.2153, 0.6998, 0.6166], ["O", "4e", 0.2652, 0.217, 0.9596], ["O", "4e", 0.3224, 0.527, 0.1907], ["O", "4e", 0.3385, 0.6715, 0.7975], ["O", "4e", 0.4288, 0.1398, 0.0853], ["O", "4e", 0.4448, 0.2289, 0.3805]], "relaxed_in": "r²SCAN+rVV10", "starting_structure": "a guess, made by putting other elements into another crystal's structure, and relaxing or resizing it with learned potentials"}, "values": {"r²SCAN_gap_without_the_coupling_eV": 3.86, "r²SCAN_gap_with_the_coupling_eV": 3.52, "valence_top_at": "near k = (0, 0.38, 0)", "conduction_bottom_at": "near k = (0.25, 0.5, 0.17)", "valence_spin_splitting_meV": 0, "valence_spin_splitting_coefficient_α_eV_Å": 0, "conduction_spin_splitting_meV": 0, "conduction_spin_splitting_coefficient_α_eV_Å": 0}, "ground_state": {"method": "r²SCAN+rVV10", "program": "dft", "energy_above_hull_meV_per_atom": 0, "magnetic_order": "none"}, "notes_on_the_results": {"notes": ["Without the coupling, neither edge is a threefold level that lies clear of the other bands, so no split-off energy is given.", "The remaining notes are on the crystal's structure and ground state.", "The ground state's band edges weren't searched for again with spin–orbit coupling, so its gap with that may be too wide."]}, "run_times": {"this_property": ["r²SCAN single point, 2 runs (52 atoms): 9 s (18 k-points) and 19 s (60 k-points) on 16 vCPUs (AMD EPYC).", "r²SCAN single point with band energies, 2 runs (52 atoms, 18 k-points): 19 s (bands at 17 k-points) and 39 s (bands at 66 k-points) on 16 vCPUs (AMD EPYC).", "r²SCAN+SOC single point with band energies (52 atoms, 18 k-points, with a search for the band edges over many further k-points): 40 s on 16 vCPUs (AMD EPYC).", "Together these used 34 vCPU-minutes."]}}